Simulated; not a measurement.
{"formula": "LiAlO2", "space_group": "R-3m", "property": "electronic permittivity and Born charges", "method": {"name": "HSE06 perturbation theory, with the ions held, on the structure from r²SCAN", "program": "dft", "known_error": "In our tests of HSE06 on 19 crystals without moments, the electronic permittivity was typically 2% from the measured one, and at worst 35% too low."}, "notes": ["The indices and the reflectance, at normal incidence, hold well below the gap and above the vibrations, and the polarisability is by Clausius and Mossotti's relation. A single permittivity is a mean over directions, and the single index and the reflectance follow from the mean electronic permittivity. The principal indices are listed lowest first, and the birefringence is their spread.", "Tensors have x along a and y in the plane of a and b, and a Born tensor is that of the atom at its site's listed position, with a row for each direction of the field.", "The structure's stability wasn't tested in HSE06.", "The remaining notes are on the crystal's structure and ground state.", "The measured crystal that matches it was made under high pressure, and may be only metastable at normal pressure.", "The gap in r²SCAN is typically 20 to 30% too narrow, by our tests."], "structure": {"cell": {"a": 2.797, "c": 14.162}, "sites": [["Li", "3a", 0, 0, 0], ["Al", "3b", 0, 0, 0.5], ["O", "6c", 0, 0, 0.2385]], "relaxed_in": "r²SCAN", "starting_structure": "a measured one from the Crystallography Open Database"}, "values": {"electronic_permittivity": 2.9, "refractive_index": 1.7, "principal_refractive_indices": [1.669, 1.719, 1.719], "birefringence": 0.051, "reflectance_below_the_gap": 0.068, "electronic_polarisability_Å3_per_formula_unit": 2.96, "electronic_permittivity_tensor": [[2.96, 0, 0], [0, 2.96, 0], [0, 0, 2.78]], "born_charges_e": [{"site": "Li", "mean": 1.13, "tensor": [[1.03, 0, 0], [0, 1.03, 0], [0, 0, 1.32]]}, {"site": "Al", "mean": 2.75, "tensor": [[3.02, 0, 0], [0, 3.02, 0], [0, 0, 2.2]]}, {"site": "O", "mean": -1.94, "tensor": [[-2.02, 0, 0], [0, -2.02, 0], [0, 0, -1.76]]}]}, "measured": ["Measured on LiAlO2 (phase not stated): refractive index 1.6223 (at 589 nm, middle principal value).", "Measured on LiAlO2 (phase not stated): refractive index 1.606 (at 589 nm, along c)."], "ground_state": {"method": "r²SCAN", "program": "dft", "energy_above_hull_meV_per_atom": 0, "magnetic_order": "none"}, "run_times": {"this_property": ["HSE06 single point (4 atoms, 81 k-points): 5 s on 16 vCPUs (Intel Xeon).", "HSE06 DFPT permittivity and Born charges with their ground state (4 atoms, 81 k-points, further k-points of its own for the field's response): 13 s on 16 vCPUs (Intel Xeon).", "Together these used 4.8 vCPU-minutes."]}}